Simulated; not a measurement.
{"series": "Capture at the levels of P_Ge–P_Ge in germanium", "what_changes": "the charge", "about": "These values are gathered from the members' own records, and the series may have further members that aren't given here. A pair of members is compared in the methods that have both. The methods disagree on it if two put it in opposite orders, each by more than any stated margin, and it's otherwise too close to tell if one is within that margin. Signs are counted likewise. A percentage is null where the mean size is within the margin. Agreement between methods doesn't show that they're right.", "quantities": [{"quantity": "the level above the valence band, in eV", "methods_and_checks": ["DFT, in supercells of 120 to 224 sites, with the screened hybrid HSE06, r²SCAN with 1/ε∞ of exact exchange (DD-r²SCAN), the middle-range hybrid HISS and plain r²SCAN. Each has its own band edges and its own curves, along the line between the two charges' minima. A small v is a vacancy. HSE06's levels passed their lab check, missing 55 measured ones, mostly in Si, Ge and GaN, by 0.13 eV on average (10% of the gap), while HISS's and r²SCAN's failed it. HSE06's differences within a host missed by 0.14 eV, nearly their own mean size, its only three in oxides were about 0.4 eV too shallow, and no gate oxide or silicon nitride was checked."], "members": [{"member": "(+2/+1)", "note": "Its own record has further notes. It's outside the gap in r²SCAN.", "HSE06": 0.22, "HISS": 0.34, "r²SCAN": -0.01}, {"member": "(+1/0)", "note": "Its own record has further notes.", "HSE06": 0.35, "DD-r²SCAN": 0.34, "HISS": 0.49}]}, {"quantity": "the mean of the two charges' relaxation energies, in eV", "methods_and_checks": ["DFT, in supercells of 120 to 224 sites, with the screened hybrid HSE06, r²SCAN with 1/ε∞ of exact exchange (DD-r²SCAN), the middle-range hybrid HISS and plain r²SCAN. Each has its own band edges and its own curves, along the line between the two charges' minima. A small v is a vacancy. These missed their lab check: 20 in HSE06, mostly in GaN, were too large by 0.17 eV on average (53% of their mean), as an offset and not a factor, though changes within a host were good to 28%."], "members": [{"member": "(+2/+1)", "note": "Its own record has further notes. HSE06's, DD-r²SCAN's, HISS's and r²SCAN's rest on an extended curve."}, {"member": "(+1/0)", "note": "Its own record has further notes."}]}, {"quantity": "the classical barrier to capturing an electron, in eV, where the level is in the gap and the curves give one under 2.5", "methods_and_checks": ["DFT, in supercells of 120 to 224 sites, with the screened hybrid HSE06, r²SCAN with 1/ε∞ of exact exchange (DD-r²SCAN), the middle-range hybrid HISS and plain r²SCAN. Each has its own band edges and its own curves, along the line between the two charges' minima. A small v is a vacancy. These missed their lab check: half of 16 in HSE06 were 0.12 to 2.3 eV where the measured activation energy is under 0.09, so a high one doesn't show that the real capture is slow."], "members": [{"member": "(+2/+1)", "note": "Its own record has further notes. HSE06's, DD-r²SCAN's and HISS's rest on an extended curve.", "HISS": 0.09}, {"member": "(+1/0)", "note": "Its own record has further notes. HSE06's, DD-r²SCAN's, HISS's and r²SCAN's rest on an extended curve.", "r²SCAN": 0.06}]}, {"quantity": "the classical barrier to capturing a hole, in eV, where the level is in the gap and the curves give one under 2.5", "methods_and_checks": ["DFT, in supercells of 120 to 224 sites, with the screened hybrid HSE06, r²SCAN with 1/ε∞ of exact exchange (DD-r²SCAN), the middle-range hybrid HISS and plain r²SCAN. Each has its own band edges and its own curves, along the line between the two charges' minima. A small v is a vacancy. These missed their lab check: half of 16 in HSE06 were 0.12 to 2.3 eV where the measured activation energy is under 0.09, so a high one doesn't show that the real capture is slow."], "members": [{"member": "(+2/+1)", "note": "Its own record has further notes.", "HSE06": 0.03, "DD-r²SCAN": 0.06, "HISS": 0.03}, {"member": "(+1/0)", "note": "Its own record has further notes. r²SCAN's rests on an extended curve.", "HSE06": 0.06, "DD-r²SCAN": 0.06, "r²SCAN": 0.01}]}]}